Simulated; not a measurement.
{"material": "amorphous Co₉₀P₁₀", "nominal_atomic_percent": {"Co": 90.0, "P": 10.0}, "how_its_cells_were_made": "The learned potential PET-OMat-S 1.0 cooled 4 melts of about 100 atoms (starting temperature 1700 to 1900 K) at 21 to 170 K/ps, with its pressure corrected to DFT's, to 45% of their starting temperature, and then to 300 K in a few ps. VASP, in r²SCAN at one k-point, with collinear spin from a ferromagnetic start, then relaxed each glass's atoms and volume at 0 K. So fast a quench leaves more disorder than a real glass has, and the composition may really crystallise or unmix.", "cell": "Number 1 of 4. One cell's values scatter about the glass's.", "atoms_in_the_cell": {"Co": 90, "P": 10}, "structure": {"method": "A learned potential's quench, relaxed in r²SCAN by VASP.", "cubic_cell_side_angstrom": 10.309, "positions_angstrom": {"Co": [[2.16, 1.49, 0.58], [0.69, 2.01, 8.94], [0.56, 6.42, 6.09], [0.27, 4.96, 1.36], [1.98, 8.61, 6.53], [3.08, 1.76, 8.41], [6.32, 6.3, 8.29], [3.77, 4.76, 1.36], [4.07, 2.49, 2.23], [8.41, 1.51, 2.0], [9.22, 8.73, 1.12], [9.46, 4.32, 5.51], [5.0, 8.67, 2.29], [4.63, 1.38, 4.46], [6.28, 3.11, 3.18], [2.7, 7.84, 8.87], [9.34, 2.52, 7.39], [3.47, 9.17, 4.62], [6.21, 5.29, 4.48], [9.7, 4.23, 9.41], [5.75, 9.55, 0.14], [4.62, 6.28, 2.96], [9.35, 10.24, 3.66], [9.25, 7.99, 3.44], [3.07, 6.6, 4.91], [3.83, 5.64, 8.92], [2.87, 7.89, 2.55], [8.35, 3.87, 1.25], [5.62, 5.0, 10.14], [7.95, 8.15, 9.4], [1.93, 3.42, 2.3], [6.61, 7.35, 0.89], [8.44, 1.95, 9.76], [5.56, 9.7, 6.17], [4.27, 7.09, 0.63], [5.73, 1.55, 9.29], [3.59, 3.0, 6.03], [9.95, 6.79, 10.05], [7.57, 8.92, 4.8], [9.93, 3.45, 3.16], [6.75, 10.03, 8.16], [6.27, 2.89, 0.81], [2.35, 2.01, 4.22], [2.2, 5.67, 2.93], [3.96, 4.14, 3.96], [10.3, 0.35, 0.28], [1.86, 3.97, 10.14], [8.97, 6.11, 7.75], [5.28, 7.69, 4.7], [1.4, 2.4, 6.53], [7.11, 1.96, 7.46], [1.73, 10.13, 8.72], [1.25, 10.2, 4.55], [0.61, 7.22, 1.92], [4.94, 1.4, 7.0], [4.6, 5.24, 6.34], [3.17, 0.24, 2.7], [9.11, 10.3, 8.46], [2.12, 6.28, 0.44], [1.16, 5.86, 8.55], [1.1, 9.49, 2.17], [8.46, 6.54, 5.27], [2.65, 4.01, 7.85], [4.48, 7.74, 6.99], [0.44, 0.3, 6.82], [0.1, 8.19, 8.05], [5.83, 0.9, 2.14], [1.23, 7.85, 4.23], [8.69, 6.32, 1.82], [4.05, 3.15, 10.03], [2.91, 0.48, 6.27], [9.85, 8.68, 5.7], [10.27, 5.82, 3.74], [7.92, 5.75, 10.02], [4.21, 9.86, 8.39], [6.43, 5.15, 1.93], [7.32, 3.81, 8.96], [0.01, 2.65, 0.83], [10.05, 1.83, 4.9], [6.97, 7.19, 3.18], [0.68, 1.37, 2.64], [7.28, 1.11, 4.13], [7.94, 8.28, 7.07], [1.54, 4.2, 4.79], [8.39, 0.32, 6.2], [7.37, 9.42, 2.33], [3.13, 9.33, 0.53], [7.29, 4.57, 6.68], [5.16, 3.65, 7.99], [5.87, 3.11, 5.52]], "P": [[7.81, 10.28, 0.2], [8.19, 4.93, 3.53], [5.69, 9.82, 3.96], [8.05, 2.64, 5.52], [4.28, 0.91, 0.52], [0.37, 4.28, 7.33], [1.07, 8.56, 10.28], [5.11, 7.93, 9.12], [6.49, 6.76, 6.2], [2.67, 6.42, 7.07]]}}, "density": {"method": "The volume that VASP's r²SCAN gave after the learned potential's quench.", "known_error": "Against 31 measured amorphous metals it was 3% high on average, and its root-mean-square error in a change was 9%.", "g_per_cm3": 8.51}}